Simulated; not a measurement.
{"formula": "MgCdCr4O8", "space_group": "F-43m", "property": "orbital make-up of the electronic states", "method": {"name": "r²SCAN+U (U = 1 eV on Cr), with Löwdin's projections of the states", "program": "our DFT code", "known_error": "In our tests on eleven compounds of Cr to Ni, VASP's U, which acts on other orbitals than our DFT code's, gave the d states 1 to 9 points more of the valence edge, in one made the lowest empty state another band's, and moved the d states' centre up by up to 0.4 eV and the anion's p down by up to 0.6 in the five where those were compared, while another choice of orbitals often changes a share by 10 to 60% of itself."}, "notes": ["Our DFT code projects the states on free atoms' orbitals, made orthogonal by Löwdin's method, and our own script averages over energy, so counts and shares are approximate.", "A shell's centre is the mean energy of the middle 80% of its filled states, over all its element's atoms, and its marks are the means around their 10% and 90% points. Its count includes its share of the bonds, so a formally empty shell has one too.", "What a shell has below the lowest energy that is counted, as in the 2s bands of N, O and F, is left out, so its count can be short.", "In our tests against measurement (in arXiv:1505.05245 and arXiv:2007.11150), r²SCAN put the d states of Zn and Cd 1.6 to 3.2 eV too high.", "Energies are from the valence-band top, and states are counted down to −12 eV, or −17 for Cd 4d. A shell may have gaps between its marks, so its centre is a mean and needn't be a level. Weight in a distant band can pull a mark far out, and the centre too.", "The U lowers the filled states of the shell that it acts on and raises the empty ones, so these figures depend on its size.", "The shares of the highest filled and the lowest empty state are means over any states that are degenerate with them. Those within 0.3 eV can differ, since a flatter band nearby can outweigh that state.", "The rest of the states lies in shells that aren't named, such as most elements' outer s, or in no orbital, as between the atoms. Most metals' empty p shells aren't projected on, so their neighbours' counts and shares take in part of that weight.", "The remaining notes are on the crystal's structure and ground state.", "In our tests on oxides, the gap in r²SCAN with a U missed measured ones by 0.5 eV on average, and was about as often too wide as too narrow.", "r²SCAN+U can choose the wrong magnetic order, or give one to a crystal that really has none."], "caution": "The crystal's structure or ground state is in some doubt; see the notes after the results.", "values": {"filled_shells": {"Cd 4d": {"electrons_per_atom": 9.9, "centre_eV": -7.27, "lower_mark_eV": -7.8, "upper_mark_eV": -4.4}, "Cr 3d": {"electrons_per_atom": 4.1, "centre_eV": -2.2, "lower_mark_eV": -5.3, "upper_mark_eV": -0.3}, "O 2p": {"electrons_per_atom": 5.1, "centre_eV": -3.58, "lower_mark_eV": -5.7, "upper_mark_eV": -1.5}}, "shares_within_0.3_eV_of_the_valence_band_top_percent": {"Cr 3d": 60, "O 2p": 33, "Cd 4d": 1, "the rest": 6}, "shares_within_0.3_eV_of_the_conduction_band_bottom_percent": {"Cr 3d": 66, "O 2p": 10, "the rest": 24}, "shares_of_the_highest_filled_state_percent": {"Cr 3d": 56, "O 2p": 38, "Cd 4d": 2, "the rest": 5}, "shares_of_the_lowest_empty_state_percent": {"Cr 3d": 66, "O 2p": 8, "the rest": 27}}, "structure": {"cell": {"a": 8.493}, "sites": [["Mg", "4a", 0, 0, 0], ["Cd", "4c", 0.25, 0.25, 0.25], ["Cr", "16e", 0.6257, 0.6257, 0.6257], ["O", "16e", 0.3935, 0.3935, 0.3935], ["O", "16e", 0.8637, 0.8637, 0.8637]], "relaxed_in": "r²SCAN+U (U = 1 eV on Cr)", "starting_structure": "a calculated one, made by putting other elements into a structure from the Materials Project or the Crystallography Open Database and relaxing it with the learned potential PET-OMat"}, "ground_state": {"method": "r²SCAN+U", "program": "our DFT code", "energy_above_hull_meV_per_atom": 12, "magnetic_order": "antiferromagnetic"}, "notes_on_the_results": {"notes": ["The remaining notes are on the crystal's structure and ground state.", "In its magnetic order, a distortion strains the crystal by up to 0.4% and shifts atoms by up to 0.01 Å, which is averaged out in the structure that is given."]}, "run_times": {"this_property": ["Our DFT code, r²SCAN+U single point with density of states (28 atoms, 48 k-points, 567-point k-mesh for the density of states, spin-polarised): 2.7 min on 16 vCPUs (Intel Xeon)."]}}